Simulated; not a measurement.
{"formula": "Bi3V16O32", "space_group": "P1", "property": "band gap and magnetic moments under pressure", "method": {"name": "r²SCAN+U (U = 1 eV on V), from cells of slightly less and more volume with the shape and atoms relaxed, at 0 K", "program": "dft", "known_error": "In our tests of r²SCAN on nine mostly stiff crystals without moments, the gap's dE/d ln V was on average 1.0 eV from the measured one and its dE/dP 7 meV per GPa, though a soft crystal's error per GPa can be many times that, and those tests say nothing of a magnet's slopes."}, "notes": ["The remaining notes are on the crystal's structure and ground state.", "The ground state's band edges weren't searched for again with spin–orbit coupling, so its gap with that may be too wide. The ground state's two gaps alone don't show whether spin–orbit coupling has inverted the bands.", "In our tests on oxides, the gap in r²SCAN with a U missed measured ones by 0.5 eV on average, and was about as often too wide as too narrow.", "With spin–orbit coupling a gap in r²SCAN+U is usually too narrow, unless the bands are inverted, so it needn't be nearer the real one than the gap without.", "r²SCAN+U can choose the wrong magnetic order, or give one to a crystal that really has none."], "caution": "Some of these results are doubtful; see the notes after them.", "structure": {"cell": {"a": 7.086, "b": 8.34, "c": 10.25, "alpha": 99.89, "beta": 99.17, "gamma": 96.52}, "sites": [["Bi", "1a", 0.0066, 0.009, 0.0095], ["Bi", "1a", 0.0146, 0.7591, 0.7317], ["Bi", "1a", 0.0279, 0.4983, 0.4607], ["V", "1a", 0.2024, 0.4494, 0.9522], ["V", "1a", 0.2044, 0.2005, 0.7076], ["V", "1a", 0.1996, 0.9545, 0.4532], ["V", "1a", 0.2049, 0.7039, 0.2031], ["V", "1a", 0.4867, 0.8233, 0.9896], ["V", "1a", 0.4918, 0.5753, 0.7389], ["V", "1a", 0.4897, 0.322, 0.486], ["V", "1a", 0.4935, 0.0765, 0.2366], ["V", "1a", 0.5397, 0.1856, 0.9838], ["V", "1a", 0.5377, 0.4316, 0.2313], ["V", "1a", 0.5375, 0.9353, 0.7292], ["V", "1a", 0.5415, 0.687, 0.4772], ["V", "1a", 0.8239, 0.3085, 0.7603], ["V", "1a", 0.8295, 0.5524, 0.0118], ["V", "1a", 0.8254, 0.0611, 0.5151], ["V", "1a", 0.8241, 0.8055, 0.2651], ["O", "1a", 0.0564, 0.2331, 0.8582], ["O", "1a", 0.053, 0.4945, 0.1008], ["O", "1a", 0.0586, 0.9746, 0.6148], ["O", "1a", 0.0569, 0.7182, 0.3632], ["O", "1a", 0.3013, 0.4285, 0.7868], ["O", "1a", 0.305, 0.1756, 0.5387], ["O", "1a", 0.3134, 0.6798, 0.0315], ["O", "1a", 0.3024, 0.9314, 0.2905], ["O", "1a", 0.3574, 0.5258, 0.5433], ["O", "1a", 0.351, 0.0154, 0.0371], ["O", "1a", 0.3587, 0.7735, 0.7946], ["O", "1a", 0.3775, 0.2797, 0.2954], ["O", "1a", 0.3853, 0.3658, 0.0466], ["O", "1a", 0.3906, 0.1147, 0.7937], ["O", "1a", 0.3884, 0.8578, 0.5447], ["O", "1a", 0.3981, 0.6086, 0.297], ["O", "1a", 0.6321, 0.901, 0.1692], ["O", "1a", 0.6388, 0.3957, 0.6712], ["O", "1a", 0.64, 0.651, 0.924], ["O", "1a", 0.6392, 0.1424, 0.4239], ["O", "1a", 0.6566, 0.2386, 0.1695], ["O", "1a", 0.6698, 0.9827, 0.9242], ["O", "1a", 0.6701, 0.7361, 0.6724], ["O", "1a", 0.6736, 0.4922, 0.4254], ["O", "1a", 0.7193, 0.5753, 0.1798], ["O", "1a", 0.7202, 0.333, 0.9263], ["O", "1a", 0.7286, 0.082, 0.6827], ["O", "1a", 0.7139, 0.8292, 0.4351], ["O", "1a", 0.9703, 0.7892, 0.104], ["O", "1a", 0.9697, 0.5325, 0.8556], ["O", "1a", 0.9735, 0.2777, 0.6096], ["O", "1a", 0.9733, 0.0148, 0.3682]], "relaxed_in": "r²SCAN+U (U = 1 eV on V)", "starting_structure": "a calculated one from the Materials Project"}, "values": {"gap_slope_with_pressure_meV_per_GPa": null, "gap_slope_with_log_volume_eV": null, "least_direct_gap_slope_with_log_volume_eV": null, "log_moment_slope_with_log_volume": 0.16, "hydrostatic_bulk_modulus_GPa": 150}, "ground_state": {"method": "r²SCAN+U", "program": "dft", "energy_above_hull_meV_per_atom": 13, "band_gap_eV": 0.24, "band_gap_with_spin_orbit_eV": 0.11, "magnetic_order": "ferromagnetic", "kind_of_order_is_decided_in_this_method": false}, "notes_on_the_results": {"notes": ["With 1% less and more volume (steps of 0.01 in ln V), and the shape and atoms relaxed, in the same magnetic order, the pressure changes by +1.54 and −1.46 GPa, which is a bulk modulus of 150 GPa. Each 1% of volume changes a by 0.25%, b by 0.43% and c by 0.34%, and the angles too.", "The r²SCAN+U gap changes by −25 meV when squeezed and by +16 meV when stretched. Those make no single slope, as the top of the valence bands moves to another k-point when stretched. The squeezed side alone gives a dE/d ln V of 2.54 eV and the stretched side 1.65, and neither counts as a result.", "The least direct gap is given no slope, since the cell folds the bands of a smaller one.", "The integral of the spin density's size, which is 0.52 μB per atom, changes by −0.16% when squeezed and by +0.16% when stretched, so d ln m/d ln V is 0.16. The net moment doesn't change.", "Spin–orbit coupling more than halves the gap in r²SCAN+U, so these values, which leave it out, may be far off.", "The remaining notes are on the crystal's structure and ground state.", "The magnetic order is undecided, since the lowest states are too close to rank with confidence.", "The gap depends on the order: in r²SCAN+U and on the same k-points, another state, with opposed spins and no net moment, has a gap that is 0.11 eV wider."]}, "run_times": {"this_property": ["r²SCAN+U relaxation in a fixed cell, 11 runs (51 atoms, 72 k-points, spin-polarised): from 3.3 min (1 step) to 19 min (8 steps) on 16 vCPUs, summing to 2.4 h.", "r²SCAN+U single point with band energies, 3 runs (51 atoms, 72 k-points, bands at 159 k-points, spin-polarised): 6.1 to 9.0 min each on 16 vCPUs (AMD EPYC), summing to 23 min.", "Together these used 45 vCPU-hours."]}}